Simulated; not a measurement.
{"formula": "CsK2O", "space_group": "P-1", "property": "band gap", "method": {"name": "HSE06, without phonons or spin–orbit coupling", "program": "dft", "known_error": "In our tests HSE06 closed several narrow gaps, of up to 0.3 eV, and an optical one of 0.75 eV. A zero can also be false where the real crystal has a lower symmetry."}, "notes": ["The calculation keeps the crystal's symmetry, so it could miss a gap that needs orbitals or charges to order, or atoms to pair."], "caution": "The crystal's structure or ground state is in some doubt; see the notes after the results.", "structure": {"cell": {"a": 7.216, "b": 7.232, "c": 9.351, "alpha": 65.59, "beta": 56.15, "gamma": 60.18}, "sites": [["Cs", "2i", 0.245, 0.0525, 0.2822], ["K", "2i", -0.0085, 0.3473, 0.6895], ["K", "2i", 0.3856, 0.5695, 0.6846], ["O", "2i", 0.1725, 0.657, 0.4993]], "relaxed_in": "r²SCAN+rVV10", "starting_structure": "a calculated one from the Open Quantum Materials Database"}, "values": {"band_gap_eV": 0.0}, "ground_state": {"method": "r²SCAN+rVV10", "program": "dft", "energy_above_hull_meV_per_atom": 25, "band_gap_eV": 0.0, "magnetic_order": "none"}, "notes_on_the_results": {"notes": ["The valence and conduction bands overlap, by at least 0.31 eV.", "The remaining notes are on the crystal's structure and ground state.", "The crystal's relaxation moved far from the starting structure."]}, "run_times": {"this_property": ["HSE06 single point with band energies (8 atoms, 48 k-points, bands at 10 k-points): 13 s on 32 vCPUs (AMD EPYC)."]}}